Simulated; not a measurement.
{"formula": "CaYAu4Zn2", "space_group": "P4/mmm", "property": "relaxed structure and formation energy", "method": {"name": "r²SCAN", "program": "dft", "known_error": "On alloys and other crystals with few anions or none in our tests, it missed measured formation enthalpies by 0.05 eV per atom and volumes by 1.5% on average. Its competing phases and elements may have used any of our builds. Put on one zero, their energies agreed within 0.13 meV per atom in nine of ten, but about one magnetic run in fifty ended in another state."}, "notes": ["A learned potential took the relaxation's first steps, and DFT finished it. No distortion of lower symmetry was looked for, except any that an order of spins or orbitals brings, so the crystal may be unstable against one.", "The values with spin–orbit coupling rest on a further run, with no atom moved. All the others leave it out.", "The hull is built from a list of measured and predicted phases of these elements, in the same method. Most of those were relaxed by a learned potential and then loosely by DFT, which in a few left the potential's cell as it was.", "In our tests the cohesive energies of 22 transition metals missed by 0.4 eV per atom on average, and a compound carries its elements' errors in proportion.", "The states at the Fermi level are averaged over about 0.1 eV.", "A label such as Zn1 counts that element's sites, in the structure's order.", "Our list of phases has no other structure of this formula, so none was compared."], "caution": "Some of these results are doubtful; see the notes after them.", "structure": {"cell": {"a": 4.795, "c": 6.791}, "sites": [["Ca", "1a", 0, 0, 0], ["Y", "1d", 0.5, 0.5, 0.5], ["Au", "4i", 0, 0.5, 0.2512], ["Zn", "1b", 0, 0, 0.5], ["Zn", "1c", 0.5, 0.5, 0]], "relaxed_in": "r²SCAN", "before_relaxation": {"source": "a calculated one from the Open Quantum Materials Database", "space_group": "P4/mmm", "cell": {"a": 4.846, "c": 6.846}, "sites": [["Ca", "1a", 0, 0, 0], ["Y", "1d", 0.5, 0.5, 0.5], ["Au", "4i", 0, 0.5, 0.2508], ["Zn", "1b", 0, 0, 0.5], ["Zn", "1c", 0.5, 0.5, 0]]}}, "values": {"formation_energy_eV_per_atom": -0.58, "energy_above_hull_meV_per_atom": 106, "cohesive_energy_eV_per_atom": 3.44, "band_gap_eV": 0.0, "states_at_fermi_level_per_eV_per_atom": 0.4, "unenhanced_sommerfeld_coefficient_mJ_per_K2_per_mol_of_atoms": 0.95, "density_g_per_cm3": 11.14, "volume_Å3_per_atom": 19.52, "magnetic_order": "none", "formation_energy_with_spin_orbit_eV_per_atom": -0.583, "band_gap_with_spin_orbit_eV": 0.0, "states_at_fermi_level_with_spin_orbit_per_eV_per_atom": 0.4, "dimensions_of_bonding": 3, "is_polar": false, "nearest_neighbours_Å": {"Au–Zn": 2.93, "Y–Au": 2.93, "Ca–Au": 2.94}, "neighbours": {"Ca": "8 Au at 2.94 Å and 6 Zn (4 at 3.39 and 2 at 3.40 Å)", "Y": "8 Au at 2.93 Å and 6 Zn (4 at 3.39 and 2 at 3.40 Å)", "Au": "2 Y at 2.93 Å, 4 Zn (2 at 2.93 and 2 at 2.94 Å), 2 Ca at 2.94 Å and 6 Au (1 at 3.38, 4 at 3.39 and 1 at 3.41 Å)", "Zn1": "8 Au at 2.93 Å, 4 Y at 3.39 Å and 2 Ca at 3.40 Å", "Zn2": "8 Au at 2.94 Å, 4 Ca at 3.39 Å and 2 Y at 3.40 Å"}, "lowest_mixture_of_other_formulas": [{"formula": "CaAu2Zn2", "space_group": "I4/mmm", "share_of_atoms": 0.625, "formation_energy_eV_per_atom": -0.547, "structure_is_from": "OQMD"}, {"formula": "YAu2", "space_group": "I4/mmm", "share_of_atoms": 0.375, "formation_energy_eV_per_atom": -0.919, "structure_is_from": "the Materials Project"}], "energy_above_that_mixture_meV_per_atom": 106}, "notes_on_the_results": {"notes": ["In a separate calculation of its elastic constants at 0 K, a strain lowered the structure's energy, so it came out mechanically unstable. These values are for it undistorted.", "The formation energy is relative to fcc Ca, hcp Y (ferromagnetic in r²SCAN, unlike the real metal; the moments lower that metal by about 40 meV per Y atom), fcc Au and hcp Zn.", "No lower state came from starting with parallel spins."]}, "run_times": {"relaxation_and_ground_state": ["The learned potential PET-MAD, first guess at the structure, which DFT may not use (8 atoms): 12 s on 4 vCPUs (Intel Xeon).", "r²SCAN single point, 5 runs (8 atoms): from 7 s (216 k-points, light settings) to 13 s (576 k-points) on 4 vCPUs (AMD EPYC), summing to 52 s.", "r²SCAN relaxation (8 atoms, 256 k-points, 4 steps): 12 s on 4 vCPUs (AMD EPYC).", "r²SCAN single point with band energies (8 atoms, 256 k-points, bands at 157 k-points): 18 s on 4 vCPUs (AMD EPYC).", "r²SCAN single point with density of states (8 atoms, 108 k-points, 864-point k-mesh for the density of states): 15 s on 4 vCPUs (AMD EPYC).", "r²SCAN+SOC single point with density of states (8 atoms, 108 k-points, 864-point k-mesh for the density of states): 16 s on 16 vCPUs (Intel Xeon).", "Together these used 12 vCPU-minutes."]}}